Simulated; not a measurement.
{"series": "on several surfaces: first Sn(NMe₂)₄ binds at X–H and loses NMe₂ as HNMe₂; and in this step the grafted group's NMe₂ gives a hydrogen to the central atom and leaves", "what_changes": "the surface", "about": "These values are gathered from the members' own records, and the series may have further members that aren't given here. A pair of members is compared in the methods that have both. The methods disagree on it if two put it in opposite orders, each by more than any stated margin, and it's otherwise too close to tell if one is within that margin. Signs are counted likewise. A percentage is null where the mean size is within the margin. Agreement between methods doesn't show that they're right.", "quantities": [{"quantity": "the reaction energy, in eV", "methods_and_checks": [{"for": ["hydroxylated rutile SnO₂(110), with 4.7 terminal OH and 4.7 bridging OH per nm²"], "about": "Plane-wave PAW DFT on slabs in the DFT code, with no zero-point terms. A learned potential proposed the structures, r²SCAN+rVV10 converged them, and any other method is a single point on those. This sort of step hasn't been checked against measurements. Where 17 of our saddles' energies from the gas were set against experiments, mostly for small molecules on silicon and metals, r²SCAN+rVV10 was off by 0.38 eV on average (70% of their mean size), and too low in 16. On the same structures the error was 0.30 eV (55%) in rev-vdW-DF2, 0.28 eV (51%) in RPBE. RPBE has no dispersion term, so can put a state that dispersion binds, as it does a large adsorbed molecule, far too high. The methods' agreement is therefore also counted without it."}, {"for": ["α-cristobalite SiO₂(101) with 4.9 single silanols per nm²"], "about": "Plane-wave PAW DFT on slabs in the DFT code, with no zero-point terms. A learned potential proposed the structures, r²SCAN+rVV10 converged them, and any other method is a single point on those. This sort of step hasn't been checked against measurements. Where 17 of our saddles' energies from the gas were set against experiments, mostly for small molecules on silicon and metals, r²SCAN+rVV10 was off by 0.38 eV on average (70% of their mean size), and too low in 16. On the same structures the error was 0.30 eV (55%) in rev-vdW-DF2, 0.28 eV (51%) in RPBE. RPBE has no dispersion term, so can put a state that dispersion binds, as it does a large adsorbed molecule, far too high. The methods' agreement is therefore also counted without it. A value “on a cluster” is a hybrid's on the slab, corrected to the named method on a cluster that is cut from it, and so isn't independent of that hybrid's."}], "members": [{"member": "hydroxylated rutile SnO₂(110), with 4.7 terminal OH and 4.7 bridging OH per nm²", "note": "Its own record lists a doubt. It counts from a metastable form of the surface, which other members may not.", "r²SCAN+rVV10": 1.29, "HSE06-D3(BJ)": 1.24, "rev-vdW-DF2": 1.08, "RPBE": 0.18}, {"member": "α-cristobalite SiO₂(101) with 4.9 single silanols per nm²", "note": "Its own record lists a doubt.", "r²SCAN+rVV10": 1.37, "HSE06-D3(BJ)": 1.4, "rev-vdW-DF2": 1.21, "RPBE": 0.65, "ωB97M-V": 1.32}], "agreement": {"margin": 0.03, "all methods but RPBE": {"on_each_member's_sign": {"agree": 2, "disagree": 0}, "on_each_pair's_order": {"agree": 1, "disagree": 0}}, "all methods": {"on_each_member's_sign": {"agree": 2, "disagree": 0}, "on_each_pair's_order": {"agree": 1, "disagree": 0}}, "HSE06-D3(BJ) against r²SCAN+rVV10": {"on_each_member's_sign": {"agree": 2, "disagree": 0}, "on_each_pair's_order": {"agree": 1, "disagree": 0}, "mean_difference": -0.01, "mean_absolute_difference_as_percent_of_the_mean_size": 3.0, "mean_absolute_difference_in_changes_between_members_as_percent_of_their_mean_size": 100.0}, "rev-vdW-DF2 against r²SCAN+rVV10": {"on_each_member's_sign": {"agree": 2, "disagree": 0}, "on_each_pair's_order": {"agree": 1, "disagree": 0}, "mean_difference": -0.185, "mean_absolute_difference_as_percent_of_the_mean_size": 13.9, "mean_absolute_difference_in_changes_between_members_as_percent_of_their_mean_size": 62.5}, "RPBE against r²SCAN+rVV10": {"on_each_member's_sign": {"agree": 2, "disagree": 0}, "on_each_pair's_order": {"agree": 1, "disagree": 0}, "mean_difference": -0.915, "mean_absolute_difference_as_percent_of_the_mean_size": 68.8, "mean_absolute_difference_in_changes_between_members_as_percent_of_their_mean_size": 487.5}}}]}